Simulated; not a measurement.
{"formula": "Ca2AgSn", "space_group": "Fm-3m", "property": "relaxed structure and formation energy", "method": {"name": "r²SCAN", "program": "dft", "known_error": "On alloys and other crystals with few anions or none in our tests, it missed measured formation enthalpies by 0.05 eV per atom and volumes by 1.5% on average. Its competing phases and elements may have used any of our builds. Put on one zero, their energies agreed within 0.13 meV per atom in nine of ten, but about one magnetic run in fifty ended in another state."}, "notes": ["A learned potential took the relaxation's first steps, and DFT finished it. No distortion of lower symmetry was looked for, except any that an order of spins or orbitals brings, so the crystal may be unstable against one.", "The values with spin–orbit coupling rest on a further run, with no atom moved. All the others leave it out.", "The hull is built from a list of measured and predicted phases of these elements, in the same method. Most of those were relaxed by a learned potential and then loosely by DFT, which in a few left the potential's cell as it was.", "In our tests the cohesive energies of 22 transition metals missed by 0.4 eV per atom on average, and a compound carries its elements' errors in proportion.", "The states at the Fermi level are averaged over about 0.1 eV.", "The formation energy is relative to fcc Ca, fcc Ag and grey Sn.", "Our list of phases has no other structure of this formula, so none was compared.", "The relaxed crystal is itself among the listed phases, one from the Materials Project.", "r²SCAN puts grey tin, the reference for Sn, about 0.1 eV per atom too far below white tin, the metal (against the real difference in Mehl et al., arXiv:2010.07168). So a metal's formation energy can be about 0.1 eV too high for each Sn atom, as our fit to measured intermetallics also finds, with a wide scatter. That changes its energy above the hull only where elemental Sn is a competing phase."], "caution": "Some of these results are doubtful; see the notes after them.", "values": {"formation_energy_eV_per_atom": -0.57, "energy_above_hull_meV_per_atom": 25, "cohesive_energy_eV_per_atom": 3.14, "band_gap_eV": 0.0, "states_at_fermi_level_per_eV_per_atom": 0.5, "unenhanced_sommerfeld_coefficient_mJ_per_K2_per_mol_of_atoms": 1.17, "density_g_per_cm3": 4.81, "volume_Å3_per_atom": 26.5, "magnetic_order": "none", "formation_energy_with_spin_orbit_eV_per_atom": -0.571, "band_gap_with_spin_orbit_eV": 0.0, "states_at_fermi_level_with_spin_orbit_per_eV_per_atom": 0.5, "dimensions_of_bonding": 3, "is_polar": false, "nearest_neighbours_Å": {"Ca–Ag": 3.25, "Ca–Sn": 3.25}, "neighbours": {"Ca": "4 Sn at 3.25 Å, 4 Ag at 3.25 Å and 6 Ca at 3.76 Å", "Ag": "8 Ca at 3.25 Å [cube]", "Sn": "8 Ca at 3.25 Å [cube]"}, "shortest_distances_of_other_pairs_Å": {"Ag–Sn": 3.76}, "lowest_mixture_of_other_formulas": [{"formula": "Ca2Sn", "space_group": "Pnma", "share_of_atoms": 0.583, "formation_energy_eV_per_atom": -0.766, "structure_is_from": "the Materials Project"}, {"formula": "Ca2Ag7", "space_group": "Cmcm", "share_of_atoms": 0.25, "formation_energy_eV_per_atom": -0.218, "structure_is_from": "the Materials Project"}, {"formula": "CaAgSn", "space_group": "P-6m2", "share_of_atoms": 0.167, "formation_energy_eV_per_atom": -0.564, "structure_is_by_analogy": true}], "energy_above_that_mixture_meV_per_atom": 25}, "structure": {"cell": {"a": 7.512}, "sites": [["Ca", "8c", 0.25, 0.25, 0.25], ["Ag", "4a", 0, 0, 0], ["Sn", "4b", 0.5, 0.5, 0.5]], "relaxed_in": "r²SCAN", "before_relaxation": {"source": "a calculated one from the Materials Project", "space_group": "Fm-3m", "cell": {"a": 7.521}, "sites": [["Ca", "8c", 0.25, 0.25, 0.25], ["Ag", "4a", 0, 0, 0], ["Sn", "4b", 0.5, 0.5, 0.5]]}}, "notes_on_the_results": {"notes": ["In a separate calculation of its elastic constants at 0 K, a strain lowered the structure's energy, so it came out mechanically unstable. These values are for it undistorted.", "No moments survive from a start with parallel spins."]}, "run_times": {"relaxation_and_ground_state": ["The learned potential PET-MAD, first guess at the structure, which DFT may not use (4 atoms): 11 s on 4 vCPUs (Intel Xeon).", "r²SCAN single point, 3 runs (4 atoms): from 5 s (7×7×7 k-mesh, light settings) to 8 s (7×7×7 k-mesh, spin-polarised, light settings) on 4 vCPUs (AMD EPYC), summing to 19 s.", "r²SCAN relaxation, 2 runs (4 atoms, 4 steps): 8 s (7×7×7 k-mesh) and 15 s (2,000 k-points) on 4 vCPUs (AMD EPYC).", "r²SCAN single point with band energies (4 atoms, 432 k-points, bands at 83 k-points): 8 s on 4 vCPUs (AMD EPYC).", "r²SCAN single point with density of states (4 atoms, 11×11×11 k-mesh): 7 s on 4 vCPUs (AMD EPYC).", "r²SCAN+SOC single point with density of states (4 atoms, 11×11×11 k-mesh): 7 s on 16 vCPUs (AMD EPYC).", "Together these used 6.4 vCPU-minutes."]}}